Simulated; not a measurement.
{"formula": "KCrO2", "space_group": "P6_3/mmc", "property": "a calculation that gave no result", "of": {"calculation": "magnetocrystalline anisotropy", "settings": {"functional": "r2SCAN", "self-consistent": false}}, "method": {"name": "magnetocrystalline anisotropy, for the crystal as relaxed in r²SCAN+U (U = 1 eV on Cr)", "program": "dft"}, "notes": ["The remaining notes are on the crystal's structure and ground state.", "In our tests on oxides, the gap in r²SCAN with a U missed measured ones by 0.5 eV on average, and was about as often too wide as too narrow.", "r²SCAN+U can choose the wrong magnetic order, or give one to a crystal that really has none."], "caution": "The crystal's structure or ground state is in some doubt; see the notes after the results.", "structure": {"cell": {"a": 3.048, "c": 11.91}, "sites": [["K", "2c", "1/3", "2/3", 0.25], ["Cr", "2a", 0, 0, 0], ["O", "4f", "1/3", "2/3", 0.5858]], "relaxed_in": "r²SCAN+U (U = 1 eV on Cr)", "starting_structure": "a calculated one from the Materials Project"}, "ground_state": {"method": "r²SCAN+U", "program": "dft", "energy_above_hull_meV_per_atom": 0, "magnetic_order": "antiferromagnetic"}, "notes_on_the_results": {"notes": ["The anisotropy is not settled, since the spins' response to spin–orbit coupling comes out unstable. An unstable response may be the method's fault, or the calculated collinear order may be no minimum.", "The remaining notes are on the crystal's structure and ground state.", "The lowest calculated mixture of competing phases rests on the fitted energy of Cr, with which that metal's compounds are usually off by 0.1 eV for each of its atoms, and seldom by over 0.3. Alloys and other metal-rich compounds of Cr are left out in r²SCAN+U, and one of them might lower the mixture."]}, "run_times": {"this_calculation": ["r²SCAN single point with force-theorem magnetic anisotropy, stopped by an error, 3 runs (32 atoms, 24 k-points, spin-polarised): 57 s to 1.9 min each on 16 vCPUs (AMD EPYC), summing to 3.8 min."]}}